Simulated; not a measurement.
{"formula": "Ba2Cr7O14", "space_group": "R-3m", "property": "plasma frequency and Fermi velocity", "method": {"name": "r²SCAN+U (U = 1 eV on Cr)", "program": "The DFT code and BoltzTraP2 26.3.1", "known_error": "In our tests on 28 metals, its plasma frequencies missed the measured ones by 13% in the median and were mostly too high, most of all in the magnets Fe and FeSn, at 1.7 and 2.6 times the measured."}, "notes": ["BoltzTraP2 interpolated the bands from 663 irreducible k-points. The sums over the Fermi surface are at 300 K, without spin–orbit coupling. The plasma frequency is Drude's, unscreened. All electrons are taken to have one mean free path λ, which isn't calculated. Correlations that make electrons heavier are left out.", "These figures depend on the U, and this method can leave a real Mott insulator metallic.", "These are the figures of the magnetic order that is given, and can change much with that order.", "The remaining notes are on the crystal's structure and ground state.", "r²SCAN+U can choose the wrong magnetic order, or give one to a crystal that really has none."], "caution": "Some of these results are doubtful; see the notes after them.", "values": {"plasma_frequency_eV": 0.28, "rms_fermi_velocity_1e5_m_per_s": 0.64, "resistivity_times_mean_free_path_1e-16_ohm_m2": 414, "lowest_plasma_frequency_eV": 0.04, "highest_plasma_frequency_eV": 0.34, "resistivity_times_mean_free_path_along_best_axis_1e-16_ohm_m2": 278, "resistivity_times_mean_free_path_along_worst_axis_1e-16_ohm_m2": null, "spin_polarisation_of_current_percent": 100}, "structure": {"cell": {"a": 5.783, "c": 27.567}, "sites": [["Ba", "6c", 0, 0, 0.29], ["Cr", "6c", 0, 0, 0.062], ["Cr", "6c", 0, 0, 0.4273], ["Cr", "9d", 0.5, 0, 0.5], ["O", "6c", 0, 0, 0.1291], ["O", "18h", 0.1599, 0.8401, 0.2052], ["O", "18h", 0.1627, 0.8373, 0.6184]], "relaxed_in": "r²SCAN+U (U = 1 eV on Cr)", "starting_structure": "a calculated one from the Materials Project"}, "ground_state": {"method": "r²SCAN+U", "program": "dft", "energy_above_hull_meV_per_atom": 33, "magnetic_order": "ferromagnetic", "kind_of_order_is_decided_in_this_method": false}, "notes_on_the_results": {"notes": ["The plasma frequency is 0.34 eV in the ab plane and 0.04 along c, with a root mean square of 0.28.", "The resistivity times λ is 278 × 10⁻¹⁶ Ω m² in the ab plane and 23000 along c, with a harmonic mean of 414. A product of over 999 isn't given as a value, since it is only rough, and the k-mesh's noise can make it far too low.", "The mean plasma frequency is 0.28 eV for the majority spin and 0.00 eV for the minority spin, which add in squares. In these sums the two spins have 0.09 and 0.00 states per eV and atom. With one relaxation time, the current's spin polarisation is 100%, in favour of the majority spin.", "A plasma frequency under 0.2 eV may be mostly the k-mesh's noise.", "The remaining notes are on the crystal's structure and ground state.", "The magnetic order is undecided, since the lowest states are too close to rank with confidence.", "The ground state's Fermi level lies about 0.3 eV below a gap of about 1.1 eV, with 1 hole between them for every 23 atoms.", "The crystal comes out as a metal with its U, which suits insulators: a U favours moments, and an order of charges or orbitals that would open a gap can be missed."]}, "run_times": {"this_property": ["r²SCAN+U single point with band energies, 8 runs (23 atoms, 392 k-points, spin-polarised): from 19 s (bands at 35 k-points) to 3.4 min (bands at 213 k-points) on 16 vCPUs, summing to 11 min.", "BoltzTraP2, band interpolation and Boltzmann transport, 4 runs (23 atoms, 4 bands): from 4 s (35 irreducible k-points) to 7 s (663 irreducible k-points) on 4 vCPUs (AMD EPYC), summing to 19 s.", "Together these used 2.9 vCPU-hours."]}}